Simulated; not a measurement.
{"formula": "Rb3PuCl6", "space_group": "P2_1/c", "property": "orbital make-up of the electronic states", "method": {"name": "r²SCAN+U (U = 1 eV on Pu), with Löwdin's projections of the states", "program": "dft", "known_error": "We haven't tested it with a U on an f shell, and without a U another choice of orbitals often changes a share by 10 to 60% of itself, and typically moves a centre by 0.1 eV, or by 0.3 for an early metal's d and 0.7 for a metal's p."}, "notes": ["The DFT code projects the states on free atoms' orbitals, made orthogonal by Löwdin's method, and our own script averages over energy, so counts and shares are approximate.", "A shell's centre is the mean energy of the middle 80% of its filled states, over all its element's atoms, and its marks are the means around their 10% and 90% points. Its count includes its share of the bonds, so a formally empty shell has one too.", "Energies are from the valence-band top, and states are counted down to −12 eV, or −17 for Rb 4p, Pu 6d and Cl 3p. A shell may have gaps between its marks, so its centre is a mean and needn't be a level. Weight in a distant band can pull a mark far out, and the centre too.", "The U lowers the filled states of the shell that it acts on and raises the empty ones, so these figures depend on its size.", "In reality the 5f states of Pu are much changed by spin–orbit coupling and by correlation, which are left out, so their figures are only a rough guide.", "The shares of the highest filled and the lowest empty state are means over any states that are degenerate with them. Those within 0.3 eV can differ, since a flatter band nearby can outweigh that state.", "The rest of the states lies in shells that aren't named, such as most elements' outer s, or in no orbital, as between the atoms. Most metals' empty p shells aren't projected on, so their neighbours' counts and shares take in part of that weight.", "The d shell of Pu is wide enough to take in part of the neighbours' states, so its weight in the filled states can be too high.", "These states are calculated without spin–orbit coupling, which would split Rb 4p.", "The remaining notes are on the crystal's structure and ground state.", "With spin–orbit coupling a gap in r²SCAN+U is usually too narrow, so it needn't be nearer the real one than the gap without.", "r²SCAN+U can choose the wrong magnetic order, or give one to a crystal that really has none."], "caution": "The crystal's structure or ground state is in some doubt; see the notes after the results.", "structure": {"cell": {"a": 7.748, "b": 8.292, "c": 13.207, "beta": 123.48}, "sites": [["Rb", "2a", 0, 0, 0], ["Rb", "4e", 0.2133, 0.0728, 0.742], ["Pu", "2d", 0.5, 0, 0.5], ["Cl", "4e", 0.1599, 0.1768, 0.4465], ["Cl", "4e", 0.2566, 0.7291, 0.4233], ["Cl", "4e", 0.4001, 0.0604, 0.2709]], "relaxed_in": "r²SCAN+U (U = 1 eV on Pu)", "starting_structure": "a calculated one from the Alexandria database"}, "values": {"filled_shells": {"Rb 4p": {"electrons_per_atom": 6.0, "centre_eV": -10.19, "lower_mark_eV": -10.3, "upper_mark_eV": -10.1}, "Pu 6d": {"electrons_per_atom": 1.8, "centre_eV": null, "lower_mark_eV": null, "upper_mark_eV": -2.9}, "Pu 5f": {"electrons_per_atom": 5.2, "centre_eV": -0.54, "lower_mark_eV": -2.4, "upper_mark_eV": 0.0}, "Cl 3p": {"electrons_per_atom": 5.6, "centre_eV": -2.62, "lower_mark_eV": -3.4, "upper_mark_eV": -2.1}}, "shares_within_0.3_eV_of_the_valence_band_top_percent": {"Pu 5f": 93, "Cl 3p": 7, "the rest": 1}, "shares_within_0.3_eV_of_the_conduction_band_bottom_percent": {"Pu 5f": 93, "Cl 3p": 6, "the rest": 2}, "shares_of_the_highest_filled_state_percent": {"Pu 5f": 99}, "shares_of_the_lowest_empty_state_percent": {"Pu 5f": 93, "Cl 3p": 5, "the rest": 2}, "other_spins_edge_below_the_valence_band_top_eV": 1.94, "other_spins_edge_above_the_conduction_band_bottom_eV": 1.68, "top_and_bottom_have_opposite_spins": false}, "ground_state": {"method": "r²SCAN+U", "program": "dft", "energy_above_hull_meV_per_atom": 18, "magnetic_order": "ferromagnetic", "kind_of_order_is_decided_in_this_method": false}, "notes_on_the_results": {"notes": ["Part of Pu 6d lies far down, among the s bands, which pull its lower mark down to −14.9 eV, and can pull its centre too, which comes out at −5.74 eV, so neither is given as a value.", "The highest energy at which Rb 4p holds most of the states is −10.04 eV, and the next band begins 6.20 eV above that.", "The remaining notes are on the crystal's structure and ground state.", "The ground state's moments on plutonium are the spins alone, without the orbital moments that spin–orbit coupling brings. The real moments on plutonium, and their order, may be quite different, or they may vanish.", "The magnetic order is undecided, since the lowest states are too close to rank with confidence. The spins lie 7.7 Å or more apart and hardly couple, so they would be paramagnetic at all but the lowest temperatures.", "The electrons with a U may settle in several states, and this is the lowest that a search found in this cell."]}, "run_times": {"this_property": ["r²SCAN+U single point with density of states (20 atoms, 36 k-points, 245-point k-mesh for the density of states, spin-polarised): 4.5 min on 16 vCPUs (Intel Xeon)."]}}